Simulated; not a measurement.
{"subject": "A step of wet etching: the Si–C bond of SiF₃–CH₃, attacked in water by HO₂⁻, as an oxidant, with 3 further water molecules", "context": "The cluster is a free molecule that stands for one site of a low-k organosilicate, with no lattice to hold it. The etchant is met in the SC-1 clean. Clusters and etchants are crossed systematically, so this needn't be a workable etch, and one step's rate isn't a film's etch rate.", "cluster_smiles": "F[Si:1](F)(F)[CH3:2]", "etchant_smiles": "[O-:3][OH:4]", "numbered_atoms": "1 is the centre, 2 leaves it, and 3 or an atom like it attacks, and parts from 4. Protons on N, O, S and halogens are free to move, so the names are of the starting forms.", "total_charge": -1, "method": {"search": "A learned potential (OrbMol-v2), with a correction for the solvent that we fitted to DFT, searched at random for the complexes, intermediates and saddles, with protons passing directly or by way of the other molecules. It kept only paths on which the named etchant breaks the named bond, though a water may bind the centre too, and which leave the cluster's other bonds whole. So an attack by another of the molecules, on another bond or on a capping group may be faster. Most of that search ran on a quicker network that we taught to copy the potential, which then refined the lowest. All structures are closed shells, so no path by way of radicals, or of the solid's own electrons and holes, was searched.", "structures_and_vibrations": "B3LYP-D4 in PySCF, in a C-PCM continuum of water with SMD's radii (but at least 2 Å for metals), then converged the lowest candidates, followed each saddle downhill to both its ends by relaxations in short steps, and gave the vibrations, by differences of its forces. Its basis is def2-SVP on H to F, and def2-TZVP on heavier atoms without the main groups' f functions, with diffuse functions on N, chalcogens and halogens. Every structure, vibration and energy here is from DFT or beyond. ", "energies": "Final energies are single points by PySCF, in the def2-TZVPD basis with density fitting, in SMD's continuum of water at 25 °C, with SMD18's radii for Br and I and at least 2 Å for each metal. Elements past Kr have def2's scalar-relativistic core potentials, and there is no other relativity, no spin–orbit coupling and no counterpoise correction. The second continuum is C-PCM, with 1.2 times the van der Waals radii (1.32 Å for H, and at least 2.4 Å for metals) and no surface tensions. The values in a vacuum are on the same structures. There most ions with two or more negative charges don't bind their last electrons, which only the basis holds in. CCSD(T) is a composite estimate of its basis limit in a vacuum, with ωB97M-V's solvation energy added: Hartree–Fock in quadruple zeta, MP2's correlation extrapolated from triple and quadruple zeta (both by PySCF), and Psi4's DLPNO-CCSD(T) less its local MP2 in triple zeta, with its normal cut-offs, but for a tight one on pairs and looser ones on triples. The bases are jun-cc-pV(n+d)Z for H, B to F and Al to Cl, cc-pwCVnZ for the d block, and aug-cc-pwCVnZ less its highest diffuse shell for the heavier p block, with core potentials from Cu on. The d block's outer cores and the heavier p block's d shells are correlated, and other cores are frozen. On 14 small reactions of ours, the local approximation was 0.014 eV (0.6% of their mean size) from canonical CCSD(T) on average, and at most 0.04 eV (3%), and bound every complex a little too weakly.", "charges_and_bond_orders": "Charges, Wiberg's bond orders (both in intrinsic atomic orbitals) and frontier levels are ωB97M-V's in SMD. Atoms are numbered by their lines in that point's own structure, and angles are in degrees.", "free_energies": "A free energy adds to each method's energy the zero-point and thermal terms of a rigid rotor and harmonic oscillator, with Grimme's free-rotor entropy for soft modes, at 1 mol/L. Each state is the lowest arrangement that was found for it, with no symmetry number or entropy of conformers, so values are for one bond. Changes of conformer and of hydrogen bonds, the moves of protons away from an intermediate's centre or within the reactants' and products' complexes, and a metal's uptake of water are all taken to be fast.", "barriers_and_rates": "The barrier is the largest rise in free energy along the path, from the separate reactants, their complex, or any intermediate that is reached before that rise's top. B3LYP-D4, with estimated thermal terms, judges which minima off the path are so reached. But where such a minimum seemed deep enough to raise the barrier, and its way in lay within about 30 kJ/mol of that top, ωB97M-V at 25 °C settles it for all methods. Every method's barrier is along the path that is lowest by ωB97M-V, which needn't be its own lowest. Rates are Eyring's, with no tunnelling or recrossing. The continuum is that of pure water at 25 °C at every temperature, which is a rough stand-in for a hot or concentrated bath, and its own entropy is counted in the energy. Bringing molecules together costs a gas's entropy here, so a barrier from the separate reactants probably grows too fast with temperature, by roughly 15 kJ/mol in 100 K, and these rates give no reliable activation energy."}, "known_errors": "These calculations missed their check against measurements, in every method. On 31 measured rates of molecules in water, ωB97M-V's barriers are 13 kJ/mol (17%) off on average, which is over a hundredfold in rate. It orders 49 of 53 clearly different pairs of molecules' rates rightly, but its differences are about as far off as the measured ones are large. Against 19 etch rates of Si, Ge and their compounds, each taken as one site's barrier, it's 27 kJ/mol (30%) off, and orders only 16 of 21 clear pairs rightly, so it doesn't predict selectivities. Its 22 activation energies are 30 kJ/mol (51%) too low on average. No molecule tested an oxidation, fluoride's attack on Si, or any bond of Si or Ge but Si–O, and nothing tested HfO₂, ZrO₂, a low-k film or any III–V compound but AlN. In our oxidations by peroxides, ωB97M-V is on average 14 kJ/mol (about 12% of the barrier) above CCSD(T) at 100 highest saddles whose O–O is over 1.7 Å, by up to 49, but on average level with it at 292 shorter ones. So a barrier with a long O–O is probably too high, and its choice between two mechanisms with unlike O–O lengths is unreliable. The products' complex is the lowest oxidised form that was found, which may lie further steps beyond the last saddle. In our own tests, three new searches in place of the one, with an earlier and less thorough way of following them up, moved 102 barriers by 4 kJ/mol (6%) on average, 13 of them by over 10, and by at most 26. Converging and vibrating the structures again in a triple-zeta basis on every atom moved 21 smaller cases' barriers by 1.2 kJ/mol (1.4%) on average, and by at most 4. The forces leave out the grid's response. Adding it, on a finer grid, moved 34 structures' free energies by 0.3 kJ/mol on average (0.4% of a typical barrier), and by at most 3.", "separate_reactants": {"about": "The zero of every level is the cluster alone at 1 mol/L, and the etchant together with its waters at 1 mol/L, each in the continuum. The etchant's waters are arranged as in a further search, for forms with fewer hydrogen bonds, whose softer vibrations lower the free energy. ", "cluster": {"centre": "Si2", "centre's_charge": 2.04, "centre's_neighbours": [{"atoms": "Si2–C1", "group": "CH₃, which leaves", "length_ang": 1.815, "bond_order": 0.85, "charge": -0.97}, {"atoms": "Si2–F3", "group": "F", "length_ang": 1.599, "bond_order": 0.65, "charge": -0.57, "hydrogen_bonds_accepted": 0, "angle_from_the_leaving_atom": 113}, {"atoms": "Si2–F4", "group": "F", "length_ang": 1.599, "bond_order": 0.65, "charge": -0.57, "hydrogen_bonds_accepted": 0, "angle_from_the_leaving_atom": 113}, {"atoms": "Si2–F5", "group": "F", "length_ang": 1.599, "bond_order": 0.65, "charge": -0.57, "hydrogen_bonds_accepted": 0, "angle_from_the_leaving_atom": 113}], "highest_filled_eV": -12.514, "lowest_empty_eV": 0.85}, "etchant_with_its_waters": {"molecules": "HO₂⁻ + 3 H₂O", "highest_filled_eV": -8.871, "imaginary_modes_counted_as_real_per_cm": ["54i"]}}, "mechanism": "oxidation in several steps", "lowest_path_found": [{"point": "held point 1", "what": "No lower saddle was found for this part, in which Si2–O6 forms. In its place this is the structure relaxed with Si2–O6 held apart, from which DFT falls to the bonded side when it's let go.", "force_left_on_that_bond_eV_per_ang": 0.02, "free_energy_at_25_C_kJ_per_mol": {"ωB97M-V": 33.5, "PBE0-D3(BJ)": 36.4, "r²SCAN-D4": 31.1, "LC-ωPBE-D3(BJ)": 37.1, "CCSD(T)": 34.9, "ωB97M-V in C-PCM": 38.0}, "energy_without_thermal_terms_by_ωB97M-V_kJ_per_mol": -19.5, "centre": "Si2", "centre's_charge": 2.02, "centre's_neighbours": [{"atoms": "Si2–C5", "group": "CH₃, which leaves", "length_ang": 1.815, "bond_order": 0.85, "charge": -0.96}, {"atoms": "Si2–F1", "group": "F", "length_ang": 1.602, "bond_order": 0.65, "charge": -0.57, "hydrogen_bonds_accepted": 0, "angle_from_the_leaving_atom": 115}, {"atoms": "Si2–F3", "group": "F", "length_ang": 1.603, "bond_order": 0.65, "charge": -0.58, "hydrogen_bonds_accepted": 0, "angle_from_the_leaving_atom": 112}, {"atoms": "Si2–F4", "group": "F", "length_ang": 1.597, "bond_order": 0.66, "charge": -0.57, "hydrogen_bonds_accepted": 0, "angle_from_the_leaving_atom": 115}, {"atoms": "Si2–O6", "group": "O(O)", "length_ang": 3.369, "bond_order": 0, "charge": -0.55, "hydrogen_bonds_accepted": 3, "angle_from_the_leaving_atom": 76}], "other_imaginary_modes_counted_as_real_per_cm": ["103i"]}, {"point": "intermediate 1", "what": "an adduct", "molecules": "SiCH₄O₂F₃⁻ + 3 H₂O", "free_energy_at_25_C_kJ_per_mol": {"ωB97M-V": -12.1, "PBE0-D3(BJ)": -6.2, "r²SCAN-D4": -11.5, "LC-ωPBE-D3(BJ)": -8.2, "CCSD(T)": -6.1, "ωB97M-V in C-PCM": -19.3}, "energy_without_thermal_terms_by_ωB97M-V_kJ_per_mol": -88.7, "centre": "Si2", "centre's_charge": 1.9, "centre's_neighbours": [{"atoms": "Si2–C5", "group": "CH₃, which leaves", "length_ang": 1.866, "bond_order": 0.77, "charge": -0.94}, {"atoms": "Si2–F1", "group": "F", "length_ang": 1.723, "bond_order": 0.47, "charge": -0.66, "hydrogen_bonds_accepted": 0, "angle_from_the_leaving_atom": 93}, {"atoms": "Si2–F3", "group": "F", "length_ang": 1.701, "bond_order": 0.51, "charge": -0.65, "hydrogen_bonds_accepted": 0, "angle_from_the_leaving_atom": 96}, {"atoms": "Si2–F4", "group": "F", "length_ang": 1.658, "bond_order": 0.59, "charge": -0.61, "hydrogen_bonds_accepted": 0, "angle_from_the_leaving_atom": 119}, {"atoms": "Si2–O6", "group": "O(O)", "length_ang": 1.737, "bond_order": 0.62, "charge": -0.53, "hydrogen_bonds_accepted": 1, "angle_from_the_leaving_atom": 121}]}, {"point": "saddle 1", "what": "Between the two ends of its descents, Si2–O10 forms, C5–O6 forms, Si2–C5 breaks, O6–O7 breaks and H18 moves from O10 to O7.", "unstable_mode_per_cm": "547i", "that_mode_mostly_changes": ["O6–O7", "C5–O6"], "free_energy_at_25_C_kJ_per_mol": {"ωB97M-V": 106.8, "PBE0-D3(BJ)": 86.2, "r²SCAN-D4": 38.4, "LC-ωPBE-D3(BJ)": 137.3, "CCSD(T)": 76.6, "ωB97M-V in C-PCM": 102.0}, "energy_without_thermal_terms_by_ωB97M-V_kJ_per_mol": 51.3, "centre": "Si2", "centre's_charge": 2.0, "centre's_neighbours": [{"atoms": "Si2–C5", "group": "CH₃, which leaves", "length_ang": 2.111, "bond_order": 0.39, "charge": -0.71}, {"atoms": "Si2–F1", "group": "F", "length_ang": 1.627, "bond_order": 0.6, "charge": -0.59, "hydrogen_bonds_accepted": 0, "angle_from_the_leaving_atom": 91}, {"atoms": "Si2–F3", "group": "F", "length_ang": 1.641, "bond_order": 0.59, "charge": -0.6, "hydrogen_bonds_accepted": 0, "angle_from_the_leaving_atom": 170}, {"atoms": "Si2–F4", "group": "F", "length_ang": 1.627, "bond_order": 0.6, "charge": -0.6, "hydrogen_bonds_accepted": 0, "angle_from_the_leaving_atom": 91}, {"atoms": "Si2–O6", "group": "O(O)", "length_ang": 1.629, "bond_order": 0.74, "charge": -0.6, "hydrogen_bonds_accepted": 0, "angle_from_the_leaving_atom": 68}], "other_changing_bonds": [{"atoms": "C5–O6", "length_ang": 2.139, "bond_order": 0.38}, {"atoms": "O6–O7", "length_ang": 1.861, "bond_order": 0.51}], "other_imaginary_modes_counted_as_real_per_cm": ["86i"]}, {"point": "the products' complex", "molecules": "SiH₂O₂F₃⁻ + CH₄O + 2 H₂O", "free_energy_at_25_C_kJ_per_mol": {"ωB97M-V": -372.5, "PBE0-D3(BJ)": -362.0, "r²SCAN-D4": -365.7, "LC-ωPBE-D3(BJ)": -369.3, "CCSD(T)": -376.8, "ωB97M-V in C-PCM": -382.7}, "energy_without_thermal_terms_by_ωB97M-V_kJ_per_mol": -455.8, "centre": "Si2", "centre's_charge": 1.99, "centre's_neighbours": [{"atoms": "Si2–C5", "group": "CH₃(O), which leaves", "length_ang": 4.513, "bond_order": 0, "charge": -0.21}, {"atoms": "Si2–F1", "group": "F", "length_ang": 1.706, "bond_order": 0.49, "charge": -0.66, "hydrogen_bonds_accepted": 0}, {"atoms": "Si2–F3", "group": "F", "length_ang": 1.715, "bond_order": 0.49, "charge": -0.67, "hydrogen_bonds_accepted": 0}, {"atoms": "Si2–F4", "group": "F", "length_ang": 1.651, "bond_order": 0.57, "charge": -0.61, "hydrogen_bonds_accepted": 0}, {"atoms": "Si2–O7", "group": "OH", "length_ang": 1.685, "bond_order": 0.66, "charge": -0.89, "hydrogen_bonds_accepted": 1}, {"atoms": "Si2–O9", "group": "OH", "length_ang": 1.655, "bond_order": 0.74, "charge": -0.95, "hydrogen_bonds_accepted": 0}]}], "barrier": {"at_25_C_kJ_per_mol": {"ωB97M-V": 134.8, "PBE0-D3(BJ)": 108.9, "r²SCAN-D4": 63.6, "LC-ωPBE-D3(BJ)": 161.4, "CCSD(T)": 98.6, "ωB97M-V in C-PCM": 139.0}, "range_over_the_methods_kJ_per_mol": 97.8, "that_range_as_percent_of_ωB97M-V's_barrier": 73, "by_ωB97M-V_it_runs": "from intermediate 2, a side well that is reached more easily than that top, to saddle 1", "its_parts_by_ωB97M-V_kJ_per_mol": {"energy_in_a_vacuum": 181.6, "the_continuum": -24.5, "zero_point_energy": -15.9, "thermal_enthalpy": 5.5, "minus_T_times_entropy": -12.0}, "the_same_rise_by_the_structures'_B3LYP-D4_kJ_per_mol": 102.8}, "rates": [{"celsius": 25, "barrier_by_ωB97M-V_kJ_per_mol": 134.8, "log10_of_the_rate_per_second_with_1_mol_per_L_of_etchant": {"ωB97M-V": -10.8, "PBE0-D3(BJ)": -6.3, "r²SCAN-D4": 1.7, "LC-ωPBE-D3(BJ)": -15.5, "CCSD(T)": -4.5, "ωB97M-V in C-PCM": -11.5}, "log10_of_the_dilute_rate_constant_from_the_separate_reactants_by_ωB97M-V_L_per_mol_s": -5.9}, {"celsius": 80, "barrier_by_ωB97M-V_kJ_per_mol": 133.2, "log10_of_the_rate_per_second_with_1_mol_per_L_of_etchant": {"ωB97M-V": -6.8, "PBE0-D3(BJ)": -3.0, "r²SCAN-D4": 3.7, "LC-ωPBE-D3(BJ)": -10.8, "CCSD(T)": -1.5, "ωB97M-V in C-PCM": -7.4}}], "no_reactants'_complex": "By ωB97M-V at 25 °C, the lowest that was found lies above both the separate reactants and a saddle or held point that leads on from it, so it's left out, and the path starts from the separate reactants.", "other_minima": [{"point": "intermediate 2", "what": "an adduct", "molecules": "SiCH₄OF₃⁻ + H₂O₂ + 2 H₂O", "free_energy_at_25_C_kJ_per_mol": {"ωB97M-V": -28.0, "PBE0-D3(BJ)": -22.7, "r²SCAN-D4": -25.2, "LC-ωPBE-D3(BJ)": -24.1, "CCSD(T)": -22.1, "ωB97M-V in C-PCM": -37.0}, "energy_without_thermal_terms_by_ωB97M-V_kJ_per_mol": -105.9, "centre": "Si2", "centre's_charge": 1.91, "centre's_neighbours": [{"atoms": "Si2–C5", "group": "CH₃, which leaves", "length_ang": 1.867, "bond_order": 0.77, "charge": -0.94}, {"atoms": "Si2–F1", "group": "F", "length_ang": 1.654, "bond_order": 0.59, "charge": -0.61, "hydrogen_bonds_accepted": 0, "angle_from_the_leaving_atom": 119}, {"atoms": "Si2–F3", "group": "F", "length_ang": 1.717, "bond_order": 0.49, "charge": -0.67, "hydrogen_bonds_accepted": 0, "angle_from_the_leaving_atom": 93}, {"atoms": "Si2–F4", "group": "F", "length_ang": 1.783, "bond_order": 0.43, "charge": -0.64, "hydrogen_bonds_accepted": 1, "angle_from_the_leaving_atom": 93}, {"atoms": "Si2–O8", "group": "OH", "length_ang": 1.68, "bond_order": 0.7, "charge": -0.89, "hydrogen_bonds_accepted": 1, "angle_from_the_leaving_atom": 122}], "imaginary_modes_counted_as_real_per_cm": ["23i"]}], "net_reaction": {"about": "That bond's reaction with the neutral reagent, between separate molecules in the continuum with no explicit water, each at 1 mol/L but for water, which is pure. The path's own products may differ from these, as by taking up water. Against eight measured equilibria, ωB97M-V's net reactions are 28 kJ/mol (109%) too favourable for the four in which HF replaces a borate's OH, and 6 (47%) off on average for the rest.", "smiles": "C[Si](F)(F)F + OO >> CO[Si](F)(F)F + O", "free_energy_at_25_C_kJ_per_mol": {"ωB97M-V": -306.4, "PBE0-D3(BJ)": -300.3, "r²SCAN-D4": -303.6, "LC-ωPBE-D3(BJ)": -305.1, "CCSD(T)": -318.5, "ωB97M-V in C-PCM": -309.6}, "energy_without_thermal_terms_by_ωB97M-V_kJ_per_mol": -324.8}, "other_saddles_or_held_points": {"about": "These are the structures' own B3LYP-D4 energies, with no thermal terms, above the separate reactants. None is on the paths above.", "list": [{"between": ["intermediate 1", "an adduct"], "is_a_saddle": true, "energy_kJ_per_mol": -56.2, "changing_bonds_ang": ["Si–O 2.54"]}, {"between": ["the reactants' complex", "intermediate 2"], "is_a_saddle": false, "energy_kJ_per_mol": -19.1, "changing_bonds_ang": ["C–O 3.02"]}, {"between": ["the products' complex", "an adduct"], "is_a_saddle": true, "energy_kJ_per_mol": 29.9, "changing_bonds_ang": ["Si–C 2.10", "C–O 2.14", "O–O 1.88"]}]}, "starts_in_the_search": 6640, "doubts": ["Some of these results are doubtful; see the notes after them."], "series": ["Si–CH₃, with OH or F on the centre, in which what changes is the number of F groups on the centre", "SiF₃ bound to an organic group, in which what changes is the group that leaves", "SiF₃ bound to a bridging C, in which what changes is the group that leaves", "SiF₃–CH₃ with each etchant"], "structures_ang": {"the separate cluster": ["C -0.373 -0.771 -0.523", "Si 0.302 0.623 0.422", "F 0.434 0.323 1.987", "F 1.766 1.061 -0.048", "F -0.587 1.948 0.321", "H 0.281 -1.651 -0.417", "H -0.444 -0.506 -1.590", "H -1.378 -1.027 -0.152"], "held point 1": ["F 0.387 -2.179 0.957", "Si -1.176 -1.828 0.985", "F -1.870 -3.192 1.458", "F -1.366 -0.831 2.218", "C -1.863 -1.230 -0.585", "O 0.841 0.740 0.156", "O 1.855 0.446 1.169", "O 1.869 2.861 -1.050", "O 1.478 -0.735 -1.932", "O -1.008 2.218 1.292", "H -1.644 -1.952 -1.387", "H -1.426 -0.258 -0.847", "H -2.956 -1.126 -0.492", "H 1.701 -0.496 1.351", "H 1.493 2.043 -0.599", "H 2.518 2.518 -1.681", "H 0.991 -1.567 -1.852", "H 1.215 -0.201 -1.119", "H -0.750 3.126 1.082", "H -0.290 1.645 0.874"], "intermediate 1": ["F -0.905 2.055 -1.158", "Si 0.686 1.392 -1.107", "F 2.313 0.941 -0.905", "F 1.204 2.722 -1.950", "C 0.186 -0.136 -2.055", "O 0.433 1.508 0.608", "O 1.443 1.062 1.537", "O -1.361 -2.005 1.022", "O 1.330 -1.582 1.085", "O -1.908 0.592 1.650", "H -0.160 0.146 -3.064", "H 1.000 -0.867 -2.157", "H -0.664 -0.625 -1.553", "H 1.441 0.072 1.399", "H -1.651 -1.090 1.271", "H -1.672 -2.576 1.740", "H 1.669 -1.768 0.196", "H 0.363 -1.800 1.042", "H -1.099 0.996 1.248", "H -2.649 0.966 1.150"], "saddle 1": ["F 1.723 -2.389 -0.622", "Si 1.507 -0.893 -0.021", "F 1.201 -1.400 1.509", "F 2.954 -0.237 0.335", "C 1.565 -0.061 -1.961", "O 0.183 0.004 -0.329", "O -1.088 0.128 1.026", "O -2.800 1.689 -0.658", "O 0.387 1.837 2.481", "O -1.913 -2.421 0.823", "H 0.809 -0.446 -2.652", "H 1.654 1.028 -1.996", "H 2.543 -0.537 -2.151", "H 1.063 2.170 1.873", "H -2.586 1.456 -1.575", "H -1.685 0.667 0.465", "H -0.160 1.209 1.932", "H -1.598 -1.478 0.912", "H -2.559 2.627 -0.589", "H -1.197 -2.955 1.197"], "the products' complex": ["F 1.160 -0.909 0.215", "Si 1.721 -0.411 -1.316", "F 2.346 -0.009 -2.862", "F 3.249 -0.835 -0.856", "C 0.230 1.822 2.311", "O -0.355 1.816 1.013", "O 0.733 -1.589 -2.005", "O -1.771 -1.979 -1.007", "O 1.229 1.154 -1.098", "O -2.265 -0.118 0.935", "H -0.514 2.079 3.084", "H 0.677 0.844 2.558", "H 1.025 2.583 2.323", "H 0.704 1.341 -0.280", "H -2.092 -0.791 0.227", "H -1.789 -2.871 -0.628", "H -1.065 1.127 0.983", "H -0.854 -1.870 -1.364", "H 0.778 -1.617 -2.972", "H -3.147 0.232 0.741"], "intermediate 2": ["F 0.282 -3.209 1.184", "Si 0.544 -1.654 0.686", "F 1.529 -1.416 2.072", "F -0.600 -2.008 -0.635", "C 1.943 -1.300 -0.499", "O -2.464 0.466 -0.617", "O -2.227 -0.292 -1.823", "O -0.487 -0.450 1.244", "O 0.585 2.061 1.313", "O -0.940 2.641 -0.883", "H 2.469 -0.379 -0.198", "H 2.682 -2.118 -0.447", "H 1.617 -1.198 -1.543", "H -1.595 -0.982 -1.499", "H -0.367 2.606 -1.664", "H -1.916 1.292 -0.768", "H 0.227 1.144 1.411", "H 0.303 2.533 2.111", "H -1.252 -0.251 0.665", "H -0.332 2.513 -0.109"]}, "notes_on_the_results": {"doubts": ["For held point 1: a further imaginary mode of 103i cm⁻¹ remained, though it was pushed along that mode and relaxed again.", "The structures' own method gives a barrier 32 kJ/mol lower, so ωB97M-V's own saddle may lie elsewhere."]}, "run_times": ["search by a learned potential (OrbMol-v2) plus a model of solvation, 2 runs (12 to 20 atoms): 329 to 1,177 s each on 16 vCPUs (AMD EPYC).", "convergence of saddles, with the descents to their ends, by B3LYP-D4 in C-PCM water, in PySCF, 7 runs (20 atoms): 231 to 856 s each on 8 vCPUs (AMD EPYC).", "relaxation of the lowest candidates by B3LYP-D4 in C-PCM water, in PySCF, 4 runs (20 atoms): 209 to 293 s each on 8 vCPUs (AMD EPYC, Intel Xeon).", "vibrations by B3LYP-D4 in C-PCM water, in PySCF, 6 runs (20 atoms): 313 to 447 s each on 16 vCPUs (AMD EPYC, Intel Xeon).", "def2-TZVPD single points in PySCF, in four functionals in SMD water, and in ωB97M-V also in C-PCM and a vacuum, 12 runs (3 to 20 atoms): 18 to 777 s each on 4 vCPUs (AMD EPYC, Intel Xeon).", "search by a learned potential (OrbMol-v2) plus a model of solvation, 4 runs (3 to 9 atoms): 10 to 60 s each on 4 vCPUs (AMD EPYC, Intel Xeon).", "relaxation of the lowest candidates by B3LYP-D4 in C-PCM water, in PySCF, 5 runs (3 to 12 atoms): 17 to 139 s each on 4 vCPUs (AMD EPYC).", "vibrations by B3LYP-D4 in C-PCM water, in PySCF, 5 runs (3 to 12 atoms): 7 to 170 s each on 4 vCPUs (AMD EPYC)."]}